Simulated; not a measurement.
{"formula": "HfTa5W6", "space_group": "Immm", "property": "optical response and colour of a metal", "method": {"name": "r²SCAN", "program": "dft", "known_error": "In our tests on 21 metals, its reflectance near 633 nm missed the measured one by 4 percentage points in the median, but by 19 to 28 in copper, TiN and AuAl₂, and in an earlier test by 38 in VN."}, "notes": ["The spectrum is that of independent particles, without local fields or spin–orbit coupling. The free electrons' damping isn't calculated, but taken as 0.1 eV. The transitions between bands are smeared by 0.1 eV, and their lifetimes, which would smooth peaks and dips, are left out.", "A reflectance is a flat surface's at normal incidence, and the colour is that of its mirror reflection in daylight. They and ε are means over polarisations. The film is free-standing and has that mean ε, and the sunlight is AM1.5G. The sphere is far smaller than the wavelength, and a value for a range is a mean over photon energy.", "The lowest plasmon is taken as the first energy at which ε₁ rises through zero with an ε₂ under 2, or under 5 if that zero is sharp. The strongest peak of energy loss can lie far higher. Over 8 eV ε₁ often grazes zero, so the plasmon can be many eV wide, and another zero could have counted. Its energy hasn't been tested against measurement."], "values": {"unscreened_plasma_energy_of_free_electrons_eV": 6.95, "least_unscreened_plasma_energy_over_polarisations_eV": 6.6, "polarisation_of_plasmon_and_onset": "along b", "lowest_plasmon_eV": 23.73, "interband_onset_eV": null, "reflectance_percent": {"450 nm": 46, "550 nm": 46, "633 nm": 51, "650 nm": 53}, "permittivity_at_633_nm": {"ε1": -2.6, "ε2": 13}, "interband_ε2": {"0.5 eV": 44, "0.75 eV": 19, "1 eV": 17, "1.25 eV": 20, "1.5 eV": 21, "2 eV": 13, "3 eV": 16, "5 eV": 21}, "plasmonic_quality_−ε1/ε2_at_633_nm": 0.2, "colour_CIELAB": {"L*": 74, "a*": 3, "b*": 1, "C*": 3}, "sunlight_absorbed_by_an_opaque_piece_percent": 35, "daylight_through_a_10_nm_film_percent": 31, "width_of_hyperbolic_range_eV": 0.0, "absorption_of_a_small_sphere_in_water_um2_per_um3": {"400 to 700 nm": 15, "700 to 1350 nm": 4.6}, "mean_interband_ε2_from_800_to_2500_nm": 21}, "structure": {"cell": {"a": 4.574, "b": 6.49, "c": 13.757}, "sites": [["Hf", "2a", 0, 0, 0], ["Ta", "2d", 0.5, 0, 0.5], ["Ta", "4i", 0, 0, 0.3328], ["Ta", "4j", 0.5, 0, 0.1659], ["W", "4h", 0, 0.2441, 0.5], ["W", "8l", 0, 0.2526, 0.1687]], "relaxed_in": "r²SCAN", "starting_structure": "a calculated one from the Alexandria database"}, "ground_state": {"method": "r²SCAN", "program": "dft", "energy_above_hull_meV_per_atom": 78, "magnetic_order": "none"}, "notes_on_the_results": {"notes": ["The free electrons' plasma energy is 6.95 eV (6.6 along a, 7.6 along b and 6.6 along c). The plasmon is given for light polarised along b, where the crystal conducts best. That polarisation's ε₁ first rises through zero at 2.09 eV, but with an ε₂ of 14 that is too damped to count as a plasmon. The lowest zero that is sharp, or has little loss, is the plasmon at 23.73 eV.", "Up to 8 eV, the mean ε₂ of the transitions between bands has a local peak of 21 at 4.9 eV. For light polarised along b, the ε₂ of the transitions between bands is already over 1 at 0.3 eV, the lowest energy that is looked at, so no onset is given. A clear window, in which it stays under 1 just above the plasmon, is looked for only where the plasmon lies under 5 eV.", "The absorption of a small sphere of it in water has no strong, clear peak between 0.5 and 5 eV. The sphere's plasmon needs ε₁ near −3.5 and a small ε₂.", "From 4.93 eV to 4.99 eV, ε₁ is negative for one polarisation and positive for another. But to count as hyperbolic it has to be larger in size than ε₂ in both, and no such range is 0.05 eV wide. Within that stretch it comes nearest at 4.96 eV, where ε is 0.62 + 21i along a, −0.76 + 21i along b and −0.17 + 20i along c."]}, "run_times": {"this_property": ["r²SCAN single point with independent-particle optics (12 atoms, 320 k-points, 160-point k-mesh for the optics, 212 bands, k·p interpolation between the k-points): 2.3 min on 4 vCPUs (AMD EPYC)."]}}